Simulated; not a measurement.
{"formula": "Co3Ni4", "space_group": "I4/mmm", "property": "relaxed structure and formation energy", "method": {"name": "r²SCAN", "program": "dft", "known_error": "On magnetic metals in our tests, it missed measured formation enthalpies by 0.08 eV per atom and volumes by 2% on average. Its competing phases and elements may have used one too. Put on one zero, their energies agreed within 0.13 meV per atom in nine of ten, but about one magnetic run in fifty ended in another state."}, "notes": ["A learned potential took the relaxation's first steps, and DFT finished it. No distortion of lower symmetry was looked for, except any that an order of spins or orbitals brings, so the crystal may be unstable against one.", "The hull is built from a list of measured and predicted phases of these elements, in the same method. Most of those were relaxed by a learned potential and then loosely by DFT, which in a few left the potential's cell as it was.", "In our tests the cohesive energies of 22 transition metals missed by 0.4 eV per atom on average, and a compound carries its elements' errors in proportion.", "The states at the Fermi level are averaged over about 0.1 eV.", "A label such as Co1 counts that element's sites, in the structure's order.", "The formation energy is relative to ferromagnetic fcc Co (lower in r²SCAN than its usual form) and ferromagnetic fcc Ni.", "Our list of phases has no other structure of this formula, so none was compared.", "r²SCAN puts the magnetic metals Cr, Fe and Co too low in energy beside many of their compounds, so one that has been made can seem unstable, most of all where that element is among its competing phases. In our tests, the formation energies of CoSb, Co₂P, Zr₂Co, HfCo₂, FeGe, FeSi and Cr₃Si lay about 0.1 to 0.2 eV per atom above measured ones, but those of Pt's alloys with Cr or Fe (CrPt₃, FePt, FePt₃ and Fe₃Pt) lay about as far below.", "r²SCAN can give a metal moments that are too large, or that the real one lacks, and can choose the wrong order."], "structure": {"cell": {"a": 2.459, "c": 24.513}, "sites": [["Co", "2a", 0, 0, 0], ["Co", "4e", 0, 0, 0.2855], ["Ni", "4e", 0, 0, 0.1434], ["Ni", "4e", 0, 0, 0.4287]], "relaxed_in": "r²SCAN", "before_relaxation": {"source": "a calculated one from the Alexandria database", "space_group": "I4/mmm", "cell": {"a": 2.47, "c": 24.811}, "sites": [["Co", "2a", 0, 0, 0], ["Co", "4e", 0, 0, 0.2854], ["Ni", "4e", 0, 0, 0.1436], ["Ni", "4e", 0, 0, 0.4292]]}}, "values": {"formation_energy_eV_per_atom": -0.001, "energy_above_hull_meV_per_atom": 19, "cohesive_energy_eV_per_atom": 4.69, "band_gap_eV": 0.0, "states_at_fermi_level_per_eV_per_atom": 0.88, "unenhanced_sommerfeld_coefficient_mJ_per_K2_per_mol_of_atoms": 2.08, "density_g_per_cm3": 9.22, "volume_Å3_per_atom": 10.59, "magnetic_order": "ferromagnetic", "kind_of_order_is_decided_in_this_method": true, "net_moment_μB_per_formula_unit": 8.3, "dimensions_of_bonding": 3, "is_polar": false, "nearest_neighbours_Å": {"Co–Co": 2.46, "Ni–Ni": 2.46}, "neighbours": {"Co1": "4 Co at 2.46 Å and 8 Ni at 2.46 Å [cuboctahedron]", "Co2": "8 Co at 2.46 Å and 4 Ni at 2.46 Å [cuboctahedron]", "Ni1": "8 Ni (4 at 2.46 and 4 at 2.48 Å) and 4 Co at 2.46 Å [cuboctahedron]", "Ni2": "8 Ni (4 at 2.46 and 4 at 2.48 Å) and 4 Co at 2.46 Å [cuboctahedron]"}, "lowest_mixture_of_other_formulas": [{"formula": "CoNi", "space_group": "Pmma", "share_of_atoms": 0.816, "formation_energy_eV_per_atom": -0.024, "structure_is_from": "our own calculations"}, {"formula": "CoNi8", "space_group": "I4/mmm", "share_of_atoms": 0.184, "formation_energy_eV_per_atom": -0.007, "structure_is_from": "Alexandria"}], "energy_above_that_mixture_meV_per_atom": 19}, "notes_on_the_results": {"notes": ["The relaxed crystal is itself among the listed phases, one from Alexandria."]}, "run_times": {"relaxation_and_ground_state": ["The learned potential PET-OMat, first guess at the structure, which DFT may not use (7 atoms): 7 s on 4 vCPUs (Intel Xeon).", "r²SCAN single point, 10 runs: from 6 s (7 atoms, 121 k-points, spin-polarised) to 26 s (7 atoms, 1,323 k-points, spin-polarised) on 4 vCPUs (AMD EPYC), summing to 2.6 min.", "r²SCAN single point, 16 runs (spin-polarised, light settings): from 11 s (14 atoms, 288 k-points) to 30 s (28 atoms, 144 k-points) on 16 vCPUs (AMD EPYC), summing to 4.1 min.", "r²SCAN relaxation, 9 runs (spin-polarised): from 9 s (7 atoms, 484 k-points, 5 steps) to 57 s (28 atoms, 144 k-points, 7 steps) on 16 vCPUs (AMD EPYC), summing to 3.1 min.", "r²SCAN single point, 12 runs (spin-polarised, light settings): from 34 s (14 atoms, 288 k-points) to 3.5 min (7 atoms, 576 k-points) on 4 vCPUs (AMD EPYC), summing to 14 min.", "r²SCAN single point, 2 runs (14 atoms, 288 k-points, spin-polarised, light settings): 79 s to 1.9 min each on 16 vCPUs (AMD EPYC).", "r²SCAN single point, with its SCF unconverged (14 atoms, 288 k-points, spin-polarised, light settings): 2.6 min on 4 vCPUs (AMD EPYC).", "r²SCAN single point with band energies (7 atoms, 1,323 k-points, bands at 289 k-points, spin-polarised): 18 s on 16 vCPUs (AMD EPYC).", "Together these used 4.2 vCPU-hours."]}}